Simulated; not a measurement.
{"formula": "Ag2PdAuCl6", "space_group": "P1", "property": "effective masses", "method": {"name": "r²SCAN+rVV10 without spin–orbit coupling or phonons, as the bare bands' conductivity masses, averaged over each edge's carriers at 300 K", "program": "The DFT code and BoltzTraP2 26.3.1"}, "notes": ["A carrier's mass is the harmonic mean over directions.", "The distance to the next band is the least at one k-point, among the states within 0.1 eV of the edge.", "The moments are held in their order, which a real crystal may have lost at 300 K. Another order, even of nearly the same energy, can halve or double a heavy mass.", "The remaining notes are on the crystal's structure and ground state.", "Without a U, the gap in r²SCAN+rVV10 of a compound with moments on an open d shell can be several times too narrow.", "r²SCAN+rVV10 can choose the wrong magnetic order, or give one to a crystal that really has none."], "caution": "Some of these results are doubtful; see the notes after them.", "structure": {"cell": {"a": 6.132, "b": 6.522, "c": 7.189, "alpha": 74.38, "beta": 68.65, "gamma": 62.32}, "sites": [["Ag", "1a", 0, 0, 0], ["Ag", "1a", 0.2017, 0.4142, 0.4968], ["Pd", "1a", 0.4801, 0.2345, 0.969], ["Au", "1a", 0.4712, 0.737, 0.4768], ["Cl", "1a", 0.0697, 0.7605, 0.7053], ["Cl", "1a", 0.2433, 0.075, 0.2504], ["Cl", "1a", 0.3912, 0.0788, 0.7646], ["Cl", "1a", 0.5857, 0.3824, 0.166], ["Cl", "1a", 0.716, 0.391, 0.689], ["Cl", "1a", 0.8882, 0.69, 0.2657]], "relaxed_in": "r²SCAN+rVV10", "starting_structure": "a calculated one from the Alexandria database"}, "values": {"electron_mass_mₑ": 14, "electron_masses_by_direction_mₑ": {"at 11° from [01−1]": 8.0, "at 21° from [1−10]": 17, "at 6° from [111]": 30}, "electron_density_of_states_mass_mₑ": 9.2, "effective_density_of_conduction_states_at_300_K_per_cm3": 7e+20, "distance_to_the_next_conduction_band_of_its_spin_eV": 0.48, "hole_mass_mₑ": 7.2, "hole_masses_by_direction_mₑ": {"at 2° from [01−1]": 3.2, "at 18° from the normal to the bc plane": 13, "at 4° from [111]": 38}, "hole_density_of_states_mass_mₑ": 6.9, "effective_density_of_valence_states_at_300_K_per_cm3": 4.6e+20, "distance_to_the_next_valence_band_of_its_spin_eV": 0.23}, "ground_state": {"method": "r²SCAN+rVV10", "program": "dft", "energy_above_hull_meV_per_atom": 58, "magnetic_order": "antiferromagnetic", "kind_of_order_is_decided_in_this_method": false}, "notes_on_the_results": {"notes": ["The gap of these bands, 0.50 eV, is well under HSE06's, 1.40, so their edges may be other states than the real ones, or have other shapes.", "The magnetic cell is twice as large as the crystal's primitive cell. That folds the bands, so the next band can be the same one, brought from another wavevector.", "The remaining notes are on the crystal's structure and ground state.", "The magnetic order is undecided, since the lowest states are too close to rank with confidence.", "The gap depends on the order: in r²SCAN+rVV10 and on the same k-points, another state, with a net moment of 1.0 μB per formula unit, has a gap that is 0.09 eV narrower."], "on_the_method": {"known_error": "We have no test on magnets or on bands as narrow as its electrons' and holes', whose masses depend strongly on the functional, and whose real carriers often hop as small polarons."}}, "run_times": {"this_property": ["r²SCAN+rVV10 single point with band energies, 5 runs (20 atoms, 90 k-points, spin-polarised): from 41 s (bands at 71 k-points) to 3.8 min (bands at 320 k-points) on 16 vCPUs, summing to 8.9 min.", "BoltzTraP2, band interpolation and Boltzmann transport (20 atoms, 10 bands, 341 irreducible k-points): 4 s on 4 vCPUs (Intel Xeon).", "Together these used 2.4 vCPU-hours."]}}